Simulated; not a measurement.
{"formula": "YScFe2Ge2C", "space_group": "Cm", "property": "magnetic moments under pressure", "method": {"name": "r²SCAN, from cells of slightly less and more volume with the shape and atoms relaxed, at 0 K", "program": "dft", "known_error": "In our tests of r²SCAN on three strongly magnetic metals, the net moment's fall with pressure was within 12% of the measured one in two of them, but three times too small in YFe₂, and in 29 crystals whose d ln m/d ln V was 1 or more, another meta-GGA found no magnetic order in half, and typically differed by a factor of two in the rest."}, "notes": ["The remaining notes are on the crystal's structure and ground state.", "r²SCAN puts the magnetic metals Cr, Fe and Co too low in energy beside many of their compounds, so one that has been made can seem unstable, most of all where that element is among its competing phases.", "A non-collinear magnetic order, of which none was calculated, may be lower.", "r²SCAN can give a metal moments that are too large, or that the real one lacks, and can choose the wrong order."], "structure": {"cell": {"a": 10.557, "b": 3.711, "c": 6.878, "beta": 125.32}, "sites": [["Y", "2a", 0, 0, 0], ["Sc", "2a", 0.1246, 0, 0.5612], ["Fe", "2a", 0.3642, 0, 0.209], ["Fe", "2a", 0.7637, 0, 0.3609], ["Ge", "2a", 0.4154, 0, 0.6101], ["Ge", "2a", 0.7069, 0, 0.9455], ["C", "2a", 0.5672, 0, 0.2982]], "relaxed_in": "r²SCAN", "starting_structure": "a calculated one from the Open Quantum Materials Database"}, "values": {"log_moment_slope_with_log_volume": 1.07, "hydrostatic_bulk_modulus_GPa": 114}, "ground_state": {"method": "r²SCAN", "program": "dft", "energy_above_hull_meV_per_atom": 16, "magnetic_order": "antiferromagnetic"}, "notes_on_the_results": {"notes": ["With 2% less and more volume (steps of 0.02 in ln V), and the shape and atoms relaxed, in the same magnetic order, the pressure changes by +2.37 and −2.18 GPa, which is a bulk modulus of 114 GPa. Each 1% of volume changes a by 0.34%, b by 0.29% and c by 0.40%, and the angles too.", "The integral of the spin density's size, which is 0.84 μB per atom, changes by −2.21% when squeezed and by +2.08% when stretched, so d ln m/d ln V is 1.07."]}, "run_times": {"this_property": ["r²SCAN relaxation in a fixed cell, 7 runs (14 atoms, 432 k-points, spin-polarised): from 52 s (3 steps) to 1.7 min (4 steps) on 16 vCPUs (AMD EPYC), summing to 9.0 min."]}}